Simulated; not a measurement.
{"film": "ZrAl3", "face": "D0₂₃-ZrAl₃(110)", "precursor": "ZrF4", "co_reactants": ["Al(C2H5)3"], "about": "A calculated cycle of thermal atomic layer deposition (ALD), in growth on one face of the film itself, so it says nothing of nucleation on another material. Its values are calculated, and use a measurement only where they say so. The precursor and the process may never have been tried, and volatility wasn't calculated. * marks an adsorbed species, (g) a gas and (s) a solid. Formulas show which atoms are joined, and no multiple bonds.", "caveat": "In rev-vdW-DF2's tests of this slab with Cl, CO and an adatom, a finer k-mesh than the energies' moved an energy of adsorption by up to 0.03 eV (1.9%), a wider cell (where the site was the same) by 0.01 eV (0.7%), and more held layers by 0.05 eV (3.6%), where the percentages are of those energies' mean size. The film is taken to be this form of the crystal, though it may grow in another, or be amorphous.", "series": ["Thermal ALD on D0₂₃-ZrAl₃(110) with Al(C2H5)3, in which the metal's precursor changes", "Thermal ALD on D0₂₃-ZrAl₃(110) from ZrF4, in which the co-reactant changes", "Thermal ALD from ZrF4 and Al(C2H5)3, in which the film or its face changes"], "conditions": "ZrF4 at 10 Pa for 2 s, then Al(C2H5)3 at 100 Pa for 10 s, each followed by 5 s in vacuum. Single ZrF4 units are in equilibrium with larger molecules, which are taken to land as such units with no barrier. Single Al(C2H5)3 units are in equilibrium with larger molecules, which are taken to land as such units with no barrier.", "method": {"slab": "The slab was cut from the crystal at rev-vdW-DF2's lattice (a = 4.007, c = 17.296 Å), and is 8.6 Å thick, with its lowest 57% of atoms held and Al outermost. In rev-vdW-DF2 it had the lowest surface energy of 26 endings of 5 low-index faces that aren't polar, each in its smallest cell, at chemical potentials midway between those of the film's equilibria with its two neighbouring solids.", "dft": "Plane-wave PAW DFT in our DFT code. Each adsorbed fragment and each step was calculated alone on a slab about 11 to 14 Å wide. Learned potentials proposed poses and paths, and rev-vdW-DF2 gave the structures and the adsorbates' harmonic vibrations. r²SCAN+rVV10, optB88-vdW and RPBE are single points on those. optB88-vdW is close kin to rev-vdW-DF2, so their agreement shows little. RPBE has no dispersion, and can leave a molecule unbound on those structures, which acts as a false barrier to its landing, so its kinetics means little for bulky precursors.", "network": "The steps were listed by rule: the loss of each ligand, the scissions of small fragments, chosen transfers of H and of ligands, and the ways to volatile products. A step outside that list may be faster. A metal complex or silane that any of our cycles doses is taken only in the pose in which it lands, even where a step makes it on the face. Some have a form that is lower by 0.2 to about 2 eV, so such a step can be far too slow. No step here joins C* to C2*, which can matter. The co-reactant by itself runs on all this cycle's steps, which depend on the precursor's ligands, so its own deposit, and whether growth counts as self-limited, can differ greatly between cycles on one face.", "rates": "Harmonic transition-state theory, on the adsorbates' own modes less a saddle's lowest, with those under 50 cm⁻¹ raised to that, and ideal gases with their full entropy. There's no tunnelling, and equivalent paths count once. Diffusion and a molecule's landing in its adsorbed state are assumed to have no barrier. An atom joins or leaves a solid, with no barrier, as a bare adatom. On a flat face a lone one usually lies well above the solid, so the last ligand may leave more easily at a real step or island. A metal atom can also do so with one of the face's O, as at a kink, and in a further run with one halogen. Either can give etching, which may or may not be real. Where DFT's layers of a compound film's own elements, or of Al or Zn, gather into islands, atoms also pass straight between those and the solids, which can speed etching as well as growth, though a step's values are a lone adatom's. Other atoms first have to leave theirs.", "simulation": "Our own mean-field rate equations, with 15 sites a nm² and nothing fitted to measurements, ran from the clean face for up to 100 cycles. Residues can go on building up for thousands, so even a growth that isn't marked as still changing may later fall, or stop. By-products never return, one with a metal, Si or B but no C or H leaves no faster than its vapour pressure in that functional allows (where it isn't also a reactant, and the calculated solids and 100 Pa of O2 can make it up; RPBE's is often many powers of ten above the others', and can give false etching), and the face keeps its structure. In a cycle, residues stay on top and block the face, and a solid that their chemical potentials favour is only noted. The precursor was also run by itself, on the steps that all its cycles on this face share, and once more with its metal's carbides, nitrides, oxides and phosphides free to grow and one atomic layer of the film within reach. Any carbon of its own can also become graphite, with no barrier, in a third such run, and in no other. In those three its own O, and its N except on a nitride, are crowded as its other fragments are. No other solid has a surface of its own, so the model can miss the growth of an oxide that ends a real window. The cycles ended sooner only where they repeated exactly, or were very slow to integrate. Any others are marked as still changing if their deposit varied by over 5% plus 0.005 atoms a nm² in the last 30, unless they swing. A swing's mean can depend on the time steps. The metal and each calculated compound of the film's two elements can grow, with no barrier to nucleation or to mixing, though a bare metal atom reaches a compound only through its pure solid, and one atomic layer of the earlier film can react in each cycle, or in the whole of a reactant's run by itself. Many windows rest on that depth. Bare foreign adatoms that are under 1e-20 a site name no solid, unless the face also holds islands of them, or bare carbon chains.", "crowding": "A fragment's binding weakens as in DFT's layers of it, or of one with the same two or more atoms other than H, and steeply beyond the densest, which a small cell can make too sharp for a large ligand. Any other, and NH3, is raised by the layer's spreading pressure times its van der Waals footprint, and if it's volatile by at most its binding. Any attraction in DFT's layers is left out, unless single atoms gather into islands. A gas with a calculated vapour pressure counts as volatile above 1e-4 Pa, a sharp switch that can itself start or stop the growth. Only this cycle's own layers lend their curves, so another cycle on this face may crowd the same fragment differently. A molecule that may lie on top of the layer takes almost no room, so one that evaporates slowly can pile up past a layer. A metal complex's saddle is raised as its reactants are, and any other by the mean of its two sides. There are no hydrogen bonds between unlike species, so NH3 and H2O are hindered too much. In 5678 of our rev-vdW-DF2 calculations of a fragment or a saddle in a layer of another, made after this rule was chosen, the mean rise was 0.52 eV, and 0.80 eV by this rule, whose mean error was 0.50 eV (77% of the rises' mean size). 40% of those layers were of O, CO, Cl or F, and 75% on pure metals. A full layer can jam, since a step's products need their whole size in it, which can give a false lack of growth. Growth can be very sensitive to those sizes: making one residue 7% smaller cut one cycle's a hundredfold, and giving fragments that differ only in H their own sizes, in place of one, moved some onsets by over 200 K, in several functionals alike. The model also assumes that H crowds only H, that bare metal atoms crowd only each other, that a co-reactant's own O, N, halogen, Si, B, Al or Zn species crowd only each other (but for O beside a halide or oxide precursor), and that all the rest crowd each other. In DFT's layers those groups do crowd each other. The assumption stands in for a real layer's defects and for reactions on top of it, so the groups' amounts can add up to more than a real face holds. One further run has a single group."}, "checks_against_measurements": ["This model missed our pass mark against published processes (70% of each outcome right, and temperatures within 50 K, better than guessing their median and 75% in order). So did an earlier version, whose cases guided its changes. It ran at its own doses, on flat faces, and is fitted to no case, but wasn't built blind to any. Growth counted, self-limited or not, at any temperature that the paper tried, unless one foreign solid stayed favoured. The figures are rev-vdW-DF2's. Its new cases are too few for a pass. Of 6 processes that grew the metal, it grew it in 3, but all of those are just old cases with one more dose. In 6 that grew an oxide or a nitride, it grew no metal, but nothing else either. For 7 precursors, its temperatures of decomposition were a mean 219 K from the published ones (42% of the absolute temperature; +162 K with its sign), or 120 K (23%; +40 K) if their carbon can become graphite, against 85 K for guessing their median. Many of the published ones are only upper bounds, and one is disputed. On the old cases, which are no test of the changes, it grew the metal in 19 of the 24 that did (RPBE in 4, and rev-vdW-DF2 in 2 if every adsorbate crowds every other), and wrongly in 3 of the 11 that didn't. It was off by 78 K (16%; +58 K) in 18 lowest reported temperatures of growth, against 47 K for guessing, and by 267 K (50%; +255 K) in 8 of decomposition, or 126 K (24%; +37 K) with graphite, against 86 K. Temperatures outside 50 to 650 °C count as those ends, and without graphite 9 of the 15 precursors didn't decompose below 650 °C. Most of the processes that grew the metal burn the ligands of Ru, Rh or Ir, and none confirms the model's growth from a chloride, or of a silicide or an aluminide.", "The model also missed our pass mark on published processes for Co, Cu, Ni, Pt, W and four nitrides, with no silicide or aluminide among them. They were listed beforehand, but the model was then changed after runs on closely related cycles, and a few weren't calculated. In rev-vdW-DF2 it grew the metal in 13 of 15 that did (7 if every adsorbate crowds every other, and 4 in RPBE), though two of those were only a Cu precursor's own decomposition. The count stayed at 13 until more of nitrogen's steps were added, which made it 14, but that came after these results had been seen, so the gain is no test. It grew the metal in just 2 of 12 more that had been set aside as poorer tests. It grew a conducting nitride in 2 of 10 that did, and only from 450 °C. Of 28 that gave an oxide, another nitride or nothing, it wrongly grew the conductor in 11 (4 with that crowding), and nothing in 14. With O₂ or O₃ as the only co-reactant, all 12 processes of Co, Cu, Ni and W really gave oxides, but it gave the metal in 7. It was off by a mean 122 K (23% of the absolute temperature; +89 K with its sign) in 11 lowest reported temperatures of growth, most of all on the nitrides, against 79 K for guessing their median. In 11 temperatures of decomposition, many only bounds and none on Cu or Ni, it was off by 264 K (51%; +264 K), or 135 K (26%; +84 K) with graphite, against 66 K. Those figures count as 650 °C the 2 that didn't grow below that, and the 7 that didn't decompose (1 with graphite).", "Against the tabulated enthalpies of 26 whole reactions of 12 precursors (halides, carbonyls and RuO₄), for each molecule of precursor, the mean absolute error was 1.57 eV (47% of the mean size) in rev-vdW-DF2, 1.59 (47%) in r²SCAN+rVV10, 1.94 (57%) in optB88-vdW and 1.76 (52%) in RPBE. Every one was too far uphill in every method, so the methods' spread doesn't show this error. VASP repeated three of them in all but RPBE, and was a further 0.05 to 0.36 eV uphill (2% to 13% of the error). In rev-vdW-DF2, 93 differences between them of over 0.3 eV (5.1 on average) were 15% off, and 95% had the right sign. So rev-vdW-DF2 missed our pass mark (0.5 eV and 15%). For 3 that burn two precursors' ligands, the mean absolute error was 5.53 eV (8.9% of the mean size) in rev-vdW-DF2, 4.46 (7.1%) in r²SCAN+rVV10, 5.67 (9.1%) in optB88-vdW and 4.88 (7.8%) in RPBE. So rev-vdW-DF2 missed our pass mark (the same).", "Against 15 barriers of small molecules on Ru, Rh, Ir and NiAl, derived from measurements (three are those of functionals that match molecular beams, one of them RPBE), the mean absolute error was 0.41 eV (46% of the mean size) in rev-vdW-DF2, 0.50 (55%) in r²SCAN+rVV10, 0.35 (39%) in optB88-vdW and 0.16 (18%) in RPBE. On average rev-vdW-DF2 put the 7 from the gas 0.56 eV (77%) too low, the 5 splittings on the surface 0.29 eV (31%) too low and the 3 recombinations 0.28 eV (22%) too high. In rev-vdW-DF2, 29 differences between them of over 0.2 eV (0.87 on average) were 58% off, and 86% had the right sign. So rev-vdW-DF2 missed our pass mark (0.2 eV and 25%, with differences under 50% off and 85% right in sign). RPBE met it. Trends between faces are barely tested. No measured case had a halogen, a precursor or a large ligand, or was on Mo or a silicide.", "Against 9 binding energies of H, O and small molecules on Ru, Rh and Ir, derived from measurements, the mean absolute error was 0.33 eV (29% of the mean size) in rev-vdW-DF2, 0.49 (43%) in r²SCAN+rVV10, 0.33 (29%) in optB88-vdW and 0.29 (25%) in RPBE. In rev-vdW-DF2, all of them were too strong. RPBE's error is mostly that of NH₃ and two alkanes, which it binds too weakly or not at all. In rev-vdW-DF2, 7 differences between them of over 0.2 eV (0.61 on average) were 25% off, and 100% had the right sign. So rev-vdW-DF2 missed our pass mark (0.2 eV and 25%, with differences under 50% off and 85% right in sign). Trends between faces are barely tested. No measured case had a halogen, a precursor or a large ligand, or was on Mo or a compound."], "this_network": {"fragments": 39, "steps": {"with a saddle": 58, "with an estimated top": 1, "dropped, since a fragment of theirs falls apart by itself": 2}, "layers": 11}, "how_steps_are_given": "Each functional's list is the reaction energy and the barrier (electronic, in eV), and log10 of the rate constant per second at 200, 300 and 400 °C. All are for the bare face, and count from reactants that lie apart, so crowding changes them. A rate is the constant times each reactant's coverage, and a landing's is for one site at its dose's pressure. The bonds and the prefactor are rev-vdW-DF2's, and the prefactor goes with the electronic barrier at 300 °C. The lists of fastest steps rank only scissions, chosen transfers and desorption, and not additions or most other reverse steps, which may be faster.", "cycle": {"simulation": "rev-vdW-DF2's at 300 °C", "outcome": "growth, off the film's composition, with solid C favoured; the co-reactant by itself, from the clean face, goes on depositing its own metal", "its last cycle's balance for each Zr atom, to two figures, without traces but with side reactions, which an endless supply of gas can make huge": "25 Al(C2H5)3(g) + ZrF4(g) → ZrAl3(s) + 18 Al(s) + 1.7 Al(C2H5)2F(g) + 0.3 Al(C2H5)F2(g) + 1.7 AlF(g) + 50 C2H4(g) + 0.52 C2H6(g) + 22 C2H2(g) + 57 H2(g)", "route": "One closed route along that cycle's net flows, for one unit of ZrAl3. Others run beside it, so its net reaction needn't be the balance.", "net": {"reaction": "7 Al(C2H5)3(g) + ZrF4(g) → ZrAl3(s) + 4 Al(C2H5)2F(g) + 13 C2H4(g) + 13/2 H2(g)", "electronic energy, and free energy at 200, 300 and 400 °C with each gas at 1 bar, in eV": {"rev-vdW-DF2": [10.23, -1.12, -3.12, -5.09], "r²SCAN+rVV10": [11.6, 0.25, -1.74, -3.72], "optB88-vdW": [10.49, -0.85, -2.85, -4.83], "RPBE": [9.11, -2.24, -4.24, -6.21]}, "agreement": "The functionals agree on the sign at 300 °C, where they differ by up to 2.50 eV, or 84% of its mean size."}, "doses": [{"dose": "ZrF4", "sum": "ZrF4(g) + 13/3 Al* → ZrAl3(s) + 4/3 AlF3*", "steps": [{"step": "ZrF4(g) → ZrF4*", "rev-vdW-DF2": [-2.19, 0.0, 3.8, 3.8, 3.7], "r²SCAN+rVV10": [-2.58, 0.0, 3.5, 3.7, 3.7], "optB88-vdW": [-2.27, 0.0, 3.8, 3.8, 3.7], "RPBE": [-1.07, 0.0, 3.8, 3.8, 3.7]}, {"step": "ZrF4* → ZrF3* + F*", "rev-vdW-DF2": [0.73, 1.06, 2.7, 4.7, 6.1], "r²SCAN+rVV10": [0.76, 1.22, 1.0, 3.3, 4.9], "optB88-vdW": [0.75, 1.09, 2.4, 4.4, 5.8], "RPBE": [0.52, 0.83, 5.1, 6.7, 7.8], "bonds_at_the_saddle": "Zr–F 3.35 Å", "log10_prefactor": 14.0}, {"step": "ZrF3* → ZrF2* + F*", "rev-vdW-DF2": [-0.03, 0.7, 5.7, 7.0, 8.0], "r²SCAN+rVV10": [0.0, 0.81, 4.6, 6.1, 7.2], "optB88-vdW": [0.0, 0.69, 5.8, 7.1, 8.0], "RPBE": [-0.06, 0.63, 6.5, 7.7, 8.5], "bonds_at_the_saddle": "Zr–F 3.90 Å", "log10_prefactor": 13.2}, {"step": "ZrF2* → ZrF* + F*", "rev-vdW-DF2": [0.15, 0.91, 3.3, 5.0, 6.2], "r²SCAN+rVV10": [0.18, 1.05, 1.9, 3.8, 5.2], "optB88-vdW": [0.15, 0.88, 3.7, 5.3, 6.4], "RPBE": [0.12, 0.82, 4.3, 5.8, 6.9], "bonds_at_the_saddle": "Zr–F 3.91 Å", "log10_prefactor": 13.0}, {"step": "ZrF* → Zr* + F*", "rev-vdW-DF2": [0.7, 1.42, -2.9, -0.3, 1.6], "r²SCAN+rVV10": [0.66, 1.47, -3.5, -0.7, 1.2], "optB88-vdW": [0.7, 1.38, -2.5, 0.0, 1.8], "RPBE": [0.84, 1.51, -3.9, -1.1, 0.9], "bonds_at_the_saddle": "Zr–F 4.03 Å", "log10_prefactor": 12.2}, {"step": "Al* + F* → AlF*", "times": "4/3", "rev-vdW-DF2": [0.29, 0.55, 7.1, 8.1, 8.8], "r²SCAN+rVV10": [0.26, 0.7, 5.6, 6.8, 7.8], "optB88-vdW": [0.28, 0.52, 7.5, 8.4, 9.1], "RPBE": [0.17, 0.51, 7.6, 8.5, 9.2], "bonds_at_the_saddle": "Al–F 2.50 Å", "log10_prefactor": 13.0}, {"step": "AlF* + F* → AlF2*", "times": "4/3", "rev-vdW-DF2": [-0.34, 0.23, 10.4, 10.8, 11.1], "r²SCAN+rVV10": [-0.28, 0.37, 8.9, 9.6, 10.1], "optB88-vdW": [-0.37, 0.21, 10.6, 11.0, 11.3], "RPBE": [-0.29, 0.23, 10.5, 10.9, 11.2], "bonds_at_the_saddle": "Al–F 3.31 Å", "log10_prefactor": 12.9}, {"step": "AlF2* + F* → AlF3*", "times": "4/3", "rev-vdW-DF2": [-0.29, 0.24, 10.1, 10.6, 10.9], "r²SCAN+rVV10": [-0.36, 0.29, 9.7, 10.2, 10.6], "optB88-vdW": [-0.33, 0.22, 10.4, 10.8, 11.1], "RPBE": [-0.27, 0.21, 10.5, 10.9, 11.2], "bonds_at_the_saddle": "Al–F 3.13 Å", "log10_prefactor": 12.7}, {"step": "Zr* → Zr(s)", "reaction_energy_eV": {"rev-vdW-DF2": -0.55, "r²SCAN+rVV10": -0.43, "optB88-vdW": -0.56, "RPBE": -0.34}}, {"step": "1/3 Zr(s) + Al* → 1/3 ZrAl3(s)", "times": "3", "reaction_energy_eV": {"rev-vdW-DF2": -0.68, "r²SCAN+rVV10": -0.76, "optB88-vdW": -0.66, "RPBE": -0.64}}]}, {"dose": "Al(C2H5)3", "sum": "7 Al(C2H5)3(g) + 4/3 AlF3* → 4 Al(C2H5)2F(g) + 13/3 Al* + 13 C2H4(g) + 13/2 H2(g)", "steps": [{"step": "Al(C2H5)3(g) → Al(C2H5)3*", "times": "7", "rev-vdW-DF2": [-1.38, 0.0, 4.9, 4.8, 4.8], "r²SCAN+rVV10": [-1.54, 0.0, 4.9, 4.8, 4.8], "optB88-vdW": [-1.34, 0.0, 4.9, 4.8, 4.8], "RPBE": [-0.04, 0.0, -1.2, -1.1, -1.0]}, {"step": "Al(C2H5)3* → Al(C2H5)* + 2 C2H5*, with no saddle by assumption", "times": "7", "note": "Many starts of Al(C2H5)3* fell apart as they relaxed on the learned potential PET-MAD, so the simulation lets it split and rejoin with no saddle, beside any path that has one. DFT didn't test that.", "reaction_energy_eV": {"rev-vdW-DF2": -0.28, "r²SCAN+rVV10": -0.22, "optB88-vdW": -0.3, "RPBE": -0.72}}, {"step": "AlF3* → AlF2* + F*", "times": "4/3", "rev-vdW-DF2": [0.29, 0.53, 7.6, 8.6, 9.3], "r²SCAN+rVV10": [0.36, 0.64, 6.5, 7.7, 8.5], "optB88-vdW": [0.33, 0.55, 7.5, 8.5, 9.2], "RPBE": [0.27, 0.47, 8.3, 9.2, 9.8], "bonds_at_the_saddle": "Al–F 3.13 Å", "log10_prefactor": 13.3}, {"step": "Al(C2H5)* → Al* + C2H5*", "times": "7", "rev-vdW-DF2": [0.11, 0.77, 4.6, 6.0, 7.0], "r²SCAN+rVV10": [0.21, 0.85, 3.7, 5.2, 6.3], "optB88-vdW": [0.09, 0.79, 4.4, 5.8, 6.8], "RPBE": [0.19, 0.9, 3.2, 4.8, 6.0], "bonds_at_the_saddle": "Al–C 2.36 Å", "log10_prefactor": 12.8}, {"step": "AlF2* + C2H5* → Al(C2H5)F2*", "times": "4/3", "rev-vdW-DF2": [-0.45, 0.02, 11.5, 11.5, 11.5], "r²SCAN+rVV10": [-0.56, 0.0, 12.6, 12.4, 12.3], "optB88-vdW": [-0.48, 0.03, 11.4, 11.5, 11.5], "RPBE": [-0.34, 0.15, 10.2, 10.5, 10.6], "bonds_at_the_saddle": "Al–C 2.59 Å", "log10_prefactor": 11.7}, {"step": "Al(C2H5)F2* → Al(C2H5)F* + F*", "times": "4/3", "rev-vdW-DF2": [0.24, 0.45, 8.3, 9.2, 9.8], "r²SCAN+rVV10": [0.29, 0.54, 7.4, 8.4, 9.1], "optB88-vdW": [0.28, 0.47, 8.1, 9.0, 9.6], "RPBE": [0.19, 0.37, 9.3, 10.0, 10.4], "bonds_at_the_saddle": "Al–F 3.24 Å", "log10_prefactor": 13.2}, {"step": "C2H5* → C2H4* + H*", "times": "13", "rev-vdW-DF2": [0.09, 1.21, 1.1, 3.1, 4.6], "r²SCAN+rVV10": [0.12, 1.26, 0.6, 2.7, 4.2], "optB88-vdW": [0.08, 1.28, 0.4, 2.6, 4.1], "RPBE": [0.23, 1.35, -0.3, 1.9, 3.5], "bonds_at_the_saddle": "C–H 1.65 Å", "log10_prefactor": 13.8}, {"step": "C2H4* → C2H4(g)", "times": "13", "rev-vdW-DF2": [1.03, 1.03, 6.1, 7.9, 9.1], "r²SCAN+rVV10": [1.08, 1.08, 5.6, 7.5, 8.8], "optB88-vdW": [1.08, 1.08, 5.6, 7.5, 8.8], "RPBE": [0.55, 0.55, 11.2, 12.1, 12.8], "log10_prefactor": 17.0}, {"step": "Al* + F* → AlF*", "times": "8/3", "values": "as above"}, {"step": "AlF* + C2H5* → Al(C2H5)F*", "times": "8/3", "rev-vdW-DF2": [-0.55, 0.0, 12.6, 12.5, 12.4], "r²SCAN+rVV10": [-0.55, 0.0, 12.6, 12.5, 12.4], "optB88-vdW": [-0.57, 0.0, 12.5, 12.4, 12.3], "RPBE": [-0.45, 0.07, 11.2, 11.4, 11.4], "bonds_at_the_saddle": "Al–C 2.53 Å", "log10_prefactor": 12.5}, {"step": "Al(C2H5)F* + C2H5* → Al(C2H5)2F*", "times": "4", "rev-vdW-DF2": [0.06, 0.07, 11.0, 11.1, 11.2], "r²SCAN+rVV10": [-0.06, 0.0, 12.1, 12.0, 12.0], "optB88-vdW": [0.07, 0.08, 10.9, 11.1, 11.1], "RPBE": [0.19, 0.19, 9.7, 10.1, 10.3], "bonds_at_the_saddle": "Al–C 2.56 Å", "log10_prefactor": 11.7}, {"step": "Al(C2H5)2F* → Al(C2H5)2F(g)", "times": "4", "rev-vdW-DF2": [1.69, 1.69, 1.0, 4.0, 6.1], "r²SCAN+rVV10": [1.95, 1.95, -1.7, 1.8, 4.2], "optB88-vdW": [1.69, 1.69, 1.0, 4.0, 6.1], "RPBE": [0.71, 0.71, 11.5, 12.7, 13.1], "log10_prefactor": 18.9}, {"step": "2 H* → H2*", "times": "13/2", "note": "Its top is the highest of several saddles.", "rev-vdW-DF2": [0.5, 1.0, 2.9, 4.7, 6.0], "r²SCAN+rVV10": [0.6, 1.1, 1.8, 3.8, 5.2], "optB88-vdW": [0.48, 1.07, 2.1, 4.1, 5.5], "RPBE": [0.38, 1.03, 2.6, 4.5, 5.8], "bonds_at_the_saddle": "H–H 1.08 Å", "log10_prefactor": 13.5}, {"step": "H2* → H2(g)", "times": "13/2", "rev-vdW-DF2": [0.06, 0.06, 11.4, 11.4, 11.3], "r²SCAN+rVV10": [0.05, 0.05, 11.5, 11.4, 11.4], "optB88-vdW": [0.07, 0.07, 11.3, 11.3, 11.2], "RPBE": [-0.01, 0.0, 12.1, 11.9, 11.8], "log10_prefactor": 11.9}]}]}, "competing_reactions": {"fastest_steps_of_each_reactant_and_ligand": {"ZrF4*": [{"step": "ZrF4* → ZrF3* + F*", "values": "as above"}, {"step": "ZrF4* + Al(C2H5)* + C2H5* → Al(C2H5)2F* + ZrF3*", "note": "No minimum was found for Al(C2H5)2*, whose pieces stand for it.", "rev-vdW-DF2": [0.64, 0.91, 2.9, 4.6, 5.8], "r²SCAN+rVV10": [0.61, 1.02, 1.8, 3.7, 5.0], "optB88-vdW": [0.63, 0.87, 3.4, 5.0, 6.1], "RPBE": [0.63, 1.05, 1.5, 3.4, 4.8], "bonds_at_the_saddle": "Zr–F 3.14 Å, Al–F 1.94 Å", "log10_prefactor": 12.6}, {"step": "ZrF4* + Al* → ZrF3* + AlF*", "note": "Its top is the highest of several saddles.", "rev-vdW-DF2": [1.01, 1.27, -0.6, 1.7, 3.4], "r²SCAN+rVV10": [1.02, 1.37, -1.7, 0.9, 2.7], "optB88-vdW": [1.03, 1.26, -0.5, 1.8, 3.5], "RPBE": [0.69, 1.25, -0.4, 1.9, 3.6], "bonds_at_the_saddle": "Zr–F 3.41 Å, F–Al 1.69 Å", "log10_prefactor": 12.9}, {"step": "ZrF4* → ZrF4(g)", "rev-vdW-DF2": [2.19, 2.19, -4.8, -0.9, 1.8], "r²SCAN+rVV10": [2.58, 2.58, -9.0, -4.4, -1.2], "optB88-vdW": [2.27, 2.27, -5.7, -1.7, 1.1], "RPBE": [1.07, 1.07, 7.1, 8.9, 10.2], "log10_prefactor": 18.3}], "Al(C2H5)3*": [{"step": "Al(C2H5)3* → Al(C2H5)* + 2 C2H5*", "note": "In DFT further bonds parted beyond its top. No minimum was found for Al(C2H5)2*, whose pieces stand for it.", "rev-vdW-DF2": [-0.28, 0.05, 12.2, 12.3, 12.4], "r²SCAN+rVV10": [-0.22, 0.02, 12.6, 12.6, 12.6], "optB88-vdW": [-0.3, 0.04, 12.4, 12.4, 12.5], "RPBE": [-0.72, 0.06, 12.2, 12.3, 12.4], "bonds_at_the_saddle": "Al–C 2.21 Å", "log10_prefactor": 12.8}, {"step": "Al(C2H5)3* → Al(C2H5)3(g)", "rev-vdW-DF2": [1.38, 1.38, 4.8, 7.2, 8.9], "r²SCAN+rVV10": [1.54, 1.54, 3.1, 5.8, 7.7], "optB88-vdW": [1.34, 1.34, 5.3, 7.6, 9.2], "RPBE": [0.04, 0.04, 13.0, 13.1, 13.1], "log10_prefactor": 19.4}, {"step": "Al(C2H5)3* + ZrF4* → Al(C2H5)3F* + ZrF3*", "rev-vdW-DF2": [0.77, 1.57, -2.0, 0.9, 3.0], "r²SCAN+rVV10": [0.86, 1.72, -3.7, -0.4, 1.8], "optB88-vdW": [0.6, 1.39, -0.2, 2.4, 4.3], "RPBE": [0.19, 1.03, 3.7, 5.6, 7.0], "bonds_at_the_saddle": "Zr–F 2.28 Å, Al–F 2.57 Å", "log10_prefactor": 14.7}], "C2H5*": [{"step": "C2H5* → C2H4* + H*", "values": "as above"}, {"step": "C2H5* → CH3CH* + H*", "rev-vdW-DF2": [-0.12, 1.24, 0.8, 2.8, 4.3], "r²SCAN+rVV10": [-0.13, 1.25, 0.6, 2.7, 4.1], "optB88-vdW": [-0.12, 1.31, 0.0, 2.2, 3.7], "RPBE": [0.02, 1.38, -0.7, 1.6, 3.2], "bonds_at_the_saddle": "C–H 1.69 Å", "log10_prefactor": 13.7}, {"step": "C2H5* → CH2* + CH3*", "rev-vdW-DF2": [-0.31, 1.77, -4.9, -1.7, 0.5], "r²SCAN+rVV10": [-0.35, 1.83, -5.5, -2.2, 0.1], "optB88-vdW": [-0.35, 1.78, -5.0, -1.8, 0.5], "RPBE": [-0.27, 1.83, -5.5, -2.2, 0.1], "bonds_at_the_saddle": "C–C 2.30 Å", "log10_prefactor": 13.8}]}, "the_precursor_alone": {"about": "One dose and purge of the precursor on the clean face at 400 °C, in rev-vdW-DF2's simulation.", "gases_given_off_less_taken_up_per_nm2": {"AlF(g)": 2.2, "ZrF4(g)": -0.69, "AlF3(g)": 0.093}, "left_on_each_nm2": {"F*": 0.26}, "one_of_its_routes": "6 ZrAl3(s) + ZrF4(g) → 7 ZrAl2(s) + 4 AlF(g)", "steps": [{"step": "ZrF4(g) → ZrF4*", "values": "as above"}, {"step": "ZrF4* → ZrF3* + F*", "values": "as above"}, {"step": "ZrF3* → ZrF2* + F*", "values": "as above"}, {"step": "ZrF2* → ZrF* + F*", "values": "as above"}, {"step": "ZrF* → Zr* + F*", "values": "as above"}, {"step": "Zr* → Zr(s)", "values": "as above"}, {"step": "ZrAl3(s) → ZrAl2(s) + Al*", "times": "6", "reaction_energy_eV": {"rev-vdW-DF2": 0.38, "r²SCAN+rVV10": 0.33, "optB88-vdW": 0.37, "RPBE": 0.32}}, {"step": "1/2 Zr(s) + Al* → 1/2 ZrAl2(s)", "times": "2", "reaction_energy_eV": {"rev-vdW-DF2": -0.83, "r²SCAN+rVV10": -0.98, "optB88-vdW": -0.8, "RPBE": -0.8}}, {"step": "Al* + F* → AlF*", "times": "4", "values": "as above"}, {"step": "AlF* → AlF(g)", "times": "4", "rev-vdW-DF2": [1.65, 1.65, -1.4, 1.5, 3.5], "r²SCAN+rVV10": [2.15, 2.15, -6.7, -2.9, -0.2], "optB88-vdW": [1.55, 1.55, -0.3, 2.4, 4.3], "RPBE": [1.51, 1.51, 0.1, 2.8, 4.6], "log10_prefactor": 16.0}]}, "by_thermodynamics": {"about": "Each reactant's most favourable overall reaction by itself or with the film, whatever its rate, among the calculated solids and this network's gases, by rev-vdW-DF2's free energy at 300 °C.", "ZrF4": {"reaction": "10/3 ZrAl3(s) + ZrF4(g) → 13/3 ZrAl2(s) + 4/3 AlF3(s)", "electronic energy, and free energy at 200, 300 and 400 °C with each gas at 1 bar, in eV": {"rev-vdW-DF2": [-2.76, -1.52, -1.28, -1.04], "r²SCAN+rVV10": [-3.92, -2.67, -2.43, -2.2], "optB88-vdW": [-3.13, -1.89, -1.65, -1.41], "RPBE": [-1.26, -0.02, 0.22, 0.46]}, "agreement": "The functionals disagree on the sign at 300 °C, where they differ by up to 2.65 eV, or 190% of its mean size."}, "Al(C2H5)3": {"reaction": "21/13 ZrAl3(s) + Al(C2H5)3(g) → 19/13 Al4C3(s) + 21/13 ZrC(s) + 15/2 H2(g)", "electronic energy, and free energy at 200, 300 and 400 °C with each gas at 1 bar, in eV": {"rev-vdW-DF2": [-0.18, -4.79, -5.42, -6.08], "r²SCAN+rVV10": [-0.14, -4.76, -5.39, -6.04], "optB88-vdW": [-0.89, -5.51, -6.14, -6.79], "RPBE": [2.31, -2.31, -2.94, -3.59]}, "agreement": "The functionals agree on the sign at 300 °C, where they differ by up to 3.20 eV, or 64% of its mean size."}}, "decomposition_in_the_gas": {"method": "Single points in Gaussian bases in our DFT code, on PBE0-D3(BJ) structures, for the single steps that a search with the learned potential OrbMol-v2 found likeliest. Saddles have transition-state theory's rates, and bonds that break without one a ceiling, from rejoining at every collision. The rates are for 10 Pa of the vapour in 100 Pa of N2, and are forward ones alone, so less is lost where the products rejoin. Surfaces, chains and routes of several steps aren't counted, and can be far faster. Against 5 measured rates of silanes' and aluminium alkyls' eliminations at high pressure, the rates were off by a mean factor of 18.1 in ωB97M-V, 19.8 in PBE0-D3(BJ) and 86.0 in r²SCAN-D4. As free-energy barriers, in ωB97M-V, 8 differences between them of over 0.2 eV (0.68 on average) were 29% off, and 100% had the right sign. So ωB97M-V missed our pass mark (tenfold, with differences under 50% off and 85% right in sign). No transition metal's rate was checked, nor the slowing at low pressure. These rates aren't in the simulation.", "ZrF4": {"fastest_at_400_°C": "ZrF4 → ZrF3 + F", "log10 of a ceiling on the calculated channels' forward rate per second at 200, 300 and 400 °C": {"ωB97M-V": [-54.4, -41.9, -33.3], "PBE0-D3(BJ)": [-52.9, -40.7, -32.3], "r²SCAN-D4": [-54.2, -41.8, -33.2], "ωB97M(2)": [-54.0, -41.6, -33.0], "CCSD(T)": [-54.4, -41.8, -33.2]}, "notes_on_the_results": {"doubts": ["The splitting of Zr2F8 isn't counted as decomposition. In ωB97M-V, 6.75% of the formula units in 10 Pa are single ZrF4 at 100 °C, and 100% at 400 °C. The total lacks their reactions with each other, and the oligomers' own channels."]}}, "Al(C2H5)3": {"fastest_at_400_°C": "Al(C2H5)3 → AlH(C2H5)2 + C2H4", "log10 of the calculated channels' forward rate per second at 200, 300 and 400 °C": {"ωB97M-V": [-1.5, 1.0, 2.8], "PBE0-D3(BJ)": [-0.8, 1.6, 3.3], "r²SCAN-D4": [0.5, 2.6, 4.2], "ωB97M(2)": [-2.0, 0.6, 2.4], "CCSD(T)": [-1.8, 0.8, 2.6]}}}}, "simulated_growth": {"about": "Simulated every 25 °C. Growth is the metal's atoms a nm² in the last cycle, and counts from 0.15. It's unlimited, as in chemical vapour deposition, if it's over 30 or if a dose of the precursor by itself still deposits over a quarter as much after 200 to 1,900 s of it, on the shared steps, which lack any traps or routes that this cycle's add. That deposit may then still be changing, by tenfold or more. What one reactant deposits otherwise is named at about that share, and etching is a net loss of the metal. Such rates assume an endless supply of gas. Self-limited growth needn't be saturated, since the cycle may clear the residues that stop a reactant by itself. A window is where growth is self-limited, the metal's share of the deposit is within 9 at.% of the film's, the precursor doesn't go on depositing with its residues, and no foreign solid is named. One is named only if it's favoured at the end of every dose (in unlimited growth, of the precursor's), among the elements and the incomplete set of compounds, nearly all binary, that were calculated. The face also has to hold over one atom a nm² of each of its foreign elements, even if only in whole ligands, so a solid may be favoured within a window too. Of several, the one that gains most for each of its atoms is named, though another may be more stable. All four functionals put every checked deposition from a halide, a carbonyl or RuO4 too far uphill, by about half of its enthalpy's mean size, so a lack of growth, or etching, may be false even where they agree.", "doubt": "AlF or AlF3 or ZrF3 leaves as fast as its vapour pressure in the model allows at 275 to 375 °C in rev-vdW-DF2; 425 to 600 °C in r²SCAN+rVV10; 275 to 375 and 450 to 475 °C in optB88-vdW. That rate is an upper bound, and the pressure can be several powers of ten off, so any etching, onset or end of growth there is unsure. In rev-vdW-DF2 ZrF4's dose is over 10,000 times its vapour pressure at 50 to 225 °C, so it would probably just condense there. The model doesn't let it, so any growth there may be false. In rev-vdW-DF2 at 375 to 400 °C a dose converts or removes nearly all of the main solid in the one layer within reach, so with a deeper reach it might go on.", "rev-vdW-DF2": {"outcomes": {"50 to 100 °C": "no growth of ZrAl3, with solid ZrC favoured", "125 to 225 °C": "no growth of ZrAl3, with solid C favoured", "250 °C": "no growth of ZrAl3, with solid C favoured; the co-reactant by itself, from the clean face, goes on depositing its own metal", "275 °C": "the cycles deposit an excess of the co-reactant's metal, with solid C favoured; the co-reactant by itself, from the clean face, goes on depositing its own metal", "300 to 325 °C": "growth, off the film's composition, with solid C favoured; the co-reactant by itself, from the clean face, goes on depositing its own metal", "350 °C": "the cycles deposit an excess of the co-reactant's metal, off the film's composition, with solid C favoured; the co-reactant by itself, from the clean face, goes on depositing its own metal", "375 to 650 °C": "the cycles deposit an excess of the co-reactant's metal, off the film's composition, with solid C favoured; a dose converts or removes nearly all of the main solid within reach, so the amounts may depend on that assumed depth; the co-reactant by itself, from the clean face, goes on depositing its own metal"}, "°C": [100, 150, 200, 250, 300, 350, 400], "Zr in a cycle": [0, 0, 0.018, 0.05, 0.25, 1.4, 3.9], "Al in a cycle": [0, -0.0063, 0.05, 0.4, 5.4, 65, 610], "Zr from the precursor alone": [0, 0, 0, 0, 0, 0, 0], "atoms from Al(C2H5)3 alone, in one dose after a long exposure of the clean face": [0, 0, 0, 0.29, 5.5, 70, 620], "still_changing_in_the_last_cycle": "50 and 175 °C", "where_the_film_loses_almost_only_Al,_which_can't_last": "75 °C", "at_250_°C_where_the_cycles_give_no_growth": {"left_on_each_nm2": {"Al*": 10, "C2H2*": 5.2, "Al(C2H5)*": 0.91, "CH2*": 0.34}, "most_limiting_step": "C2H2* → C2H2(g), in the dose and purge of Al(C2H5)3. Its barrier on the bare face is 2.53 eV. Made ten times faster both ways, it raises the growth a few cycles later from 0.05 to 0.21, the most of 20 tried that pile up no residue. Over the last 20 of 200 more cycles the mean growth is 0.21 with that haste, and 0.05 without."}}, "r²SCAN+rVV10": {"outcomes": {"50 °C": "no growth of ZrAl3", "75 to 125 °C": "no growth of ZrAl3, with solid ZrC favoured", "150 to 275 °C": "no growth of ZrAl3, with solid C favoured", "300 °C": "no growth of ZrAl3, with solid C favoured; the co-reactant by itself, from the clean face, goes on depositing its own metal", "325 to 350 °C": "growth, with solid C favoured; the co-reactant by itself, from the clean face, goes on depositing its own metal", "375 °C": "growth, off the film's composition, with solid C favoured; the co-reactant by itself, from the clean face, goes on depositing its own metal", "400 to 475 °C": "the cycles deposit an excess of the co-reactant's metal, off the film's composition, with solid C favoured; the co-reactant by itself, from the clean face, goes on depositing its own metal", "500 to 650 °C": "the cycles deposit an excess of the co-reactant's metal, off the film's composition, with solid C favoured; a dose converts or removes nearly all of the main solid within reach, so the amounts may depend on that assumed depth; the co-reactant by itself, from the clean face, goes on depositing its own metal"}, "°C": [100, 150, 200, 250, 300, 350, 400], "Zr in a cycle": [0, 0, 0.025, 0.019, 0.11, 0.98, 2.0], "Al in a cycle": [0, 0, 0.065, 0.063, 0.49, 3.6, 37], "Zr from the precursor alone": [0, 0, 0, 0, 0, 0, 0], "atoms from Al(C2H5)3 alone, in one dose after a long exposure of the clean face": [0, 0, 0, 0, 0.23, 3.6, 39], "still_changing_in_the_last_cycle": "200 to 225 °C", "where_the_film_loses_almost_only_Al,_which_can't_last": "75 and 125 °C", "at_300_°C_where_the_cycles_give_no_growth": {"left_on_each_nm2": {"C2H2*": 6.2, "Al*": 6.1, "Al(C2H5)*": 1.5, "C*": 0.6}, "most_limiting_step": "C2H2* → C2H2(g), in the dose and purge of ZrF4. Its barrier on the bare face is 2.78 eV. Made ten times faster both ways, it raises the growth a few cycles later from 0.11 to 0.61, the most of 20 tried that pile up no residue. Over the last 20 of 200 more cycles the mean growth is 0.61 with that haste, and 0.11 without."}}, "optB88-vdW": {"outcomes": {"50 °C": "no growth of ZrAl3, with solid ZrC favoured", "75 °C": "no growth of ZrAl3", "100 to 125 °C": "no growth of ZrAl3, with solid ZrC favoured", "150 to 225 °C": "no growth of ZrAl3, with solid C favoured", "250 to 300 °C": "growth, with solid C favoured; the co-reactant by itself, from the clean face, goes on depositing its own metal", "325 °C": "growth, off the film's composition, with solid C favoured; the co-reactant by itself, from the clean face, goes on depositing its own metal", "350 °C": "growth, off the film's composition, with solid C favoured; a dose converts or removes nearly all of the main solid within reach, so the amounts may depend on that assumed depth; the co-reactant by itself, from the clean face, goes on depositing its own metal", "375 to 650 °C": "the cycles deposit an excess of the co-reactant's metal, off the film's composition, with solid C favoured; a dose converts or removes nearly all of the main solid within reach, so the amounts may depend on that assumed depth; the co-reactant by itself, from the clean face, goes on depositing its own metal"}, "°C": [100, 150, 200, 250, 300, 350, 400], "Zr in a cycle": [0, 0.0057, 0.043, 0.2, 0.81, 2.5, 4.6], "Al in a cycle": [0, 0.017, 0.13, 0.62, 3.1, 37, 390], "Zr from the precursor alone": [0, 0, 0, 0, 0, 0, 0], "atoms from Al(C2H5)3 alone, in one dose after a long exposure of the clean face": [0, 0, 0, 0.21, 3.5, 46, 400], "still_changing_in_the_last_cycle": "50, 100 and 200 to 225 °C", "at_225_°C_where_the_cycles_give_no_growth": {"left_on_each_nm2": {"Al*": 12, "CH2*": 4.8, "C2H2*": 1.9, "Al(C2H5)*": 1.1}, "most_limiting_step": "C2H2* → C2H2(g), in the dose and purge of ZrF4. Its barrier on the bare face is 2.47 eV. Made ten times faster both ways, it raises the growth a few cycles later from 0.12 to 0.34, the most of 20 tried that pile up no residue. Over the last 20 of 200 more cycles the mean growth is 0.23 with that haste, and 0.12 without."}}, "RPBE": {"outcomes": {"50 to 125 °C": "no growth of ZrAl3", "150 to 200 °C": "no growth of ZrAl3, with solid ZrC favoured", "225 °C": "no growth of ZrAl3, with solid C favoured", "250 °C": "no growth of ZrAl3, with solid C favoured; the co-reactant by itself, from the clean face, goes on depositing its own metal", "275 °C": "growth, with solid C favoured; the co-reactant by itself, from the clean face, goes on depositing its own metal", "300 to 375 °C": "growth; the co-reactant by itself, from the clean face, goes on depositing its own metal", "400 to 575 °C": "growth; a dose converts or removes nearly all of the main solid within reach, so the amounts may depend on that assumed depth; the co-reactant by itself, from the clean face, goes on depositing its own metal", "600 to 650 °C": "etching; a dose converts or removes nearly all of the main solid within reach, so the amounts may depend on that assumed depth; the co-reactant by itself, from the clean face, goes on depositing its own metal"}, "°C": [100, 150, 200, 250, 300, 350, 400], "Zr in a cycle": [0, 0, 0.0075, 0.12, 0.68, 1.0, 1.2], "Al in a cycle": [-0.012, 0, 0.022, 0.38, 2.0, 3.1, 3.6], "Zr from the precursor alone": [0, 0, 0, 0, 0, 0, -0.0086], "atoms from Al(C2H5)3 alone, in one dose after a long exposure of the clean face": [0, 0, 0, 0.63, 3.5, 6.6, 8.3], "still_changing_in_the_last_cycle": "75 to 100 °C", "where_the_film_loses_almost_only_Al,_which_can't_last": "125 °C", "at_250_°C_where_the_cycles_give_no_growth": {"left_on_each_nm2": {"Al*": 9.5, "CH2*": 3.4, "ZrF*": 1.1, "Al(C2H5)*": 0.42}, "most_limiting_step": "None was confirmed. Making AlF* → AlF(g) ten times faster both ways raises the growth a few cycles later from 0.12 to 0.19, the most of 23 tried that pile up no residue, but that gain fades. Over the last 20 of 200 more cycles the mean growth is 0.13 with that haste, and 0.12 without. No other step was followed so long."}}, "rev-vdW-DF2, if every adsorbate crowds every other": {"50 °C": "no growth of ZrAl3", "75 °C": "no growth of ZrAl3, with solid ZrC favoured", "100 to 150 °C": "no growth of ZrAl3", "175 to 225 °C": "no growth of ZrAl3, with solid ZrC favoured", "250 °C": "no growth of ZrAl3, with solid C favoured", "275 to 300 °C": "no growth of ZrAl3, with solid C favoured; the co-reactant by itself, from the clean face, goes on depositing its own metal", "325 to 350 °C": "growth, off the film's composition, with solid C favoured; the co-reactant by itself, from the clean face, goes on depositing its own metal", "375 °C": "growth, off the film's composition, with solid C favoured; a dose converts or removes nearly all of the main solid within reach, so the amounts may depend on that assumed depth; the co-reactant by itself, from the clean face, goes on depositing its own metal", "400 to 650 °C": "the cycles deposit an excess of the co-reactant's metal, off the film's composition, with solid C favoured; a dose converts or removes nearly all of the main solid within reach, so the amounts may depend on that assumed depth; the co-reactant by itself, from the clean face, goes on depositing its own metal"}, "rev-vdW-DF2, if a metal atom can join or leave the film with one halogen, as at a kink": {"50 to 100 °C": "no growth of ZrAl3, with solid ZrC favoured", "125 °C": "self-limited growth, with solid ZrC favoured", "150 to 225 °C": "no growth of ZrAl3, with solid ZrC favoured", "250 °C": "growth, with solid ZrC favoured; the co-reactant by itself, from the clean face, goes on depositing its own metal", "275 °C": "growth, with solid ZrC favoured; a dose converts or removes nearly all of the main solid within reach, so the amounts may depend on that assumed depth; the co-reactant by itself, from the clean face, goes on depositing its own metal", "300 °C": "growth, with solid C favoured; a dose converts or removes nearly all of the main solid within reach, so the amounts may depend on that assumed depth; the co-reactant by itself, from the clean face, goes on depositing its own metal", "325 °C": "growth, off the film's composition, with solid C favoured; the co-reactant by itself, from the clean face, goes on depositing its own metal", "350 to 650 °C": "the cycles deposit an excess of the co-reactant's metal, off the film's composition, with solid C favoured; a dose converts or removes nearly all of the main solid within reach, so the amounts may depend on that assumed depth; the co-reactant by itself, from the clean face, goes on depositing its own metal"}}, "one_simulated_cycle": {"about": "Cycle 48 of rev-vdW-DF2's simulation at 300 °C, on each nm². Only the largest amounts are given.", "doses": [{"dose": "ZrF4", "gases_given_off_less_taken_up": {"H2(g)": 0.7, "C2H2(g)": 0.59, "AlF(g)": 0.42, "ZrF4(g)": -0.25, "C2H4(g)": 0.12, "Al(C2H5)F2(g)": 0.077, "Al(C2H5)2F(g)": 0.01}, "left_after_its_purge": {"Al*": 10, "C2H2*": 2.8, "C2*": 1.3, "C*": 1.3, "CH2*": 0.24, "AlF3*": 0.099}, "change_in_solids": {"Al(s)": -1.2, "ZrAl3(s)": 0.25}}, {"dose": "Al(C2H5)3", "gases_given_off_less_taken_up": {"H2(g)": 14, "C2H4(g)": 12, "Al(C2H5)3(g)": -6.4, "C2H2(g)": 4.9, "Al(C2H5)2F(g)": 0.43, "C2H6(g)": 0.13}, "left_after_its_purge": {"Al*": 10, "C2H2*": 4.0, "C2*": 0.86, "C*": 0.81, "CH2*": 0.26, "Al(C2H5)*": 0.22}, "change_in_solids": {"Al(s)": 5.8}}]}, "simulated_window_up_to_400_°C": {"rev-vdW-DF2": "none", "r²SCAN+rVV10": "none", "optB88-vdW": "none", "RPBE": "none", "agreement": "No functional has one.", "rev-vdW-DF2, if every adsorbate crowds every other": "none", "rev-vdW-DF2, if a metal atom can join or leave the film with one halogen, as at a kink": "none"}}